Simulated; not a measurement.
{"series": "Monolayers of SnS's type, with Ge and X above, Ge and Te below", "what_changes": "the element X", "about": "These values are gathered from the members' own records, and the series may have further members that aren't given here. A pair of members is compared in the methods that have both. The methods disagree on it if two put it in opposite orders, each by more than any stated margin, and it's otherwise too close to tell if one is within that margin. Signs are counted likewise. A percentage is null where the mean size is within the margin. Agreement between methods doesn't show that they're right.", "quantities": [{"quantity": "the size of the polarisation along x, in pC/m", "methods_and_checks": ["Plane-wave PAW DFT in VASP, for free-standing layers with static nuclei, each in its method's own structure. Any values in HSE06 or the RPA are instead single points on the r²SCAN+rVV10 structures. Each layer's type of structure is assumed, and it may never have been made in that form. The layer has two puckered planes, in a rectangular cell of 4 atoms. Its polar shift is the metals' along x (armchair), against the chalcogens that they face across the layer. The barrier is the top of the path over the polar form, with that form's lattice held. A free lattice could instead turn its polar axis by way of the form with the shift along the diagonal, which lies far lower. Polarisations, energies and gaps weren't checked against measurements. r²SCAN+rVV10's polar displacements are 21% off those measured in bulk crystals."], "members": [{"member": "GeTe", "note": "In r²SCAN another form lies lower. In r²SCAN+rVV10, r²SCAN, PBEsol and LDA its energies are single points with 20×20 k-points, which is finer than in most cases. Its own record lists a doubt.", "r²SCAN+rVV10": 387.0, "r²SCAN": 407.0, "PBEsol": 255.0, "HSE06": 376.0}, {"member": "Ge₂STe (Ge and S above, Ge and Te below)", "note": "In r²SCAN+rVV10, r²SCAN, PBEsol and LDA another form lies lower. In PBEsol and LDA its energies are single points with 20×20 k-points, which is finer than in most cases. Its own record lists a doubt.", "r²SCAN+rVV10": 463.0, "r²SCAN": 490.0, "PBEsol": 355.0, "HSE06": 456.0}], "agreement": {"margin": 2.0, "all methods": {"on_each_member's_sign": {"agree": 2, "disagree": 0}, "on_each_pair's_order": {"agree": 1, "disagree": 0}}, "r²SCAN against r²SCAN+rVV10": {"on_each_member's_sign": {"agree": 2, "disagree": 0}, "on_each_pair's_order": {"agree": 1, "disagree": 0}, "mean_difference": 23.5, "mean_absolute_difference_as_percent_of_the_mean_size": 5.5, "mean_absolute_difference_in_changes_between_members_as_percent_of_their_mean_size": 9.2}, "PBEsol against r²SCAN+rVV10": {"on_each_member's_sign": {"agree": 2, "disagree": 0}, "on_each_pair's_order": {"agree": 1, "disagree": 0}, "mean_difference": -120.0, "mean_absolute_difference_as_percent_of_the_mean_size": 28.2, "mean_absolute_difference_in_changes_between_members_as_percent_of_their_mean_size": 31.6}, "HSE06 against r²SCAN+rVV10": {"on_each_member's_sign": {"agree": 2, "disagree": 0}, "on_each_pair's_order": {"agree": 1, "disagree": 0}, "mean_difference": -9.0, "mean_absolute_difference_as_percent_of_the_mean_size": 2.1, "mean_absolute_difference_in_changes_between_members_as_percent_of_their_mean_size": 5.3}}}, {"quantity": "the barrier to uniform reversal with the lattice held, in meV per cell"}, {"quantity": "the energy with no polar shift over the polar form's, on that form's lattice, in meV per cell", "methods_and_checks": ["Plane-wave PAW DFT in VASP, for free-standing layers with static nuclei, each in its method's own structure. Any values in HSE06 or the RPA are instead single points on the r²SCAN+rVV10 structures. Each layer's type of structure is assumed, and it may never have been made in that form. The layer has two puckered planes, in a rectangular cell of 4 atoms. Its polar shift is the metals' along x (armchair), against the chalcogens that they face across the layer. The barrier is the top of the path over the polar form, with that form's lattice held. A free lattice could instead turn its polar axis by way of the form with the shift along the diagonal, which lies far lower. Polarisations, energies and gaps weren't checked against measurements. r²SCAN+rVV10's polar displacements are 21% off those measured in bulk crystals."], "members": [{"member": "GeTe", "note": "In r²SCAN another form lies lower. In r²SCAN+rVV10, r²SCAN, PBEsol and LDA its energies are single points with 20×20 k-points, which is finer than in most cases. Its own record lists a doubt.", "r²SCAN+rVV10": 115.08, "r²SCAN": 177.09, "PBEsol": 10.27, "HSE06": 121.49}, {"member": "Ge₂STe (Ge and S above, Ge and Te below)", "note": "In r²SCAN+rVV10, r²SCAN, PBEsol and LDA another form lies lower. In PBEsol and LDA its energies are single points with 20×20 k-points, which is finer than in most cases. Its own record lists a doubt.", "r²SCAN+rVV10": 496.58, "r²SCAN": 709.82, "PBEsol": 160.59, "HSE06": 494.91}], "agreement": {"margin": 0.5, "all methods": {"on_each_member's_sign": {"agree": 2, "disagree": 0}, "on_each_pair's_order": {"agree": 1, "disagree": 0}}, "r²SCAN against r²SCAN+rVV10": {"on_each_member's_sign": {"agree": 2, "disagree": 0}, "on_each_pair's_order": {"agree": 1, "disagree": 0}, "mean_difference": 138.0, "mean_absolute_difference_as_percent_of_the_mean_size": 45.0, "mean_absolute_difference_in_changes_between_members_as_percent_of_their_mean_size": 39.6}, "PBEsol against r²SCAN+rVV10": {"on_each_member's_sign": {"agree": 2, "disagree": 0}, "on_each_pair's_order": {"agree": 1, "disagree": 0}, "mean_difference": -220.0, "mean_absolute_difference_as_percent_of_the_mean_size": 72.1, "mean_absolute_difference_in_changes_between_members_as_percent_of_their_mean_size": 60.6}, "HSE06 against r²SCAN+rVV10": {"on_each_member's_sign": {"agree": 2, "disagree": 0}, "on_each_pair's_order": {"agree": 1, "disagree": 0}, "mean_difference": 2.37, "mean_absolute_difference_as_percent_of_the_mean_size": 1.3, "mean_absolute_difference_in_changes_between_members_as_percent_of_their_mean_size": 2.1}}}, {"quantity": "the polar shift along x, in Å", "methods_and_checks": ["Plane-wave PAW DFT in VASP, for free-standing layers with static nuclei, each in its method's own structure. Any values in HSE06 or the RPA are instead single points on the r²SCAN+rVV10 structures. Each layer's type of structure is assumed, and it may never have been made in that form. The layer has two puckered planes, in a rectangular cell of 4 atoms. Its polar shift is the metals' along x (armchair), against the chalcogens that they face across the layer. The barrier is the top of the path over the polar form, with that form's lattice held. A free lattice could instead turn its polar axis by way of the form with the shift along the diagonal, which lies far lower. Polarisations, energies and gaps weren't checked against measurements. r²SCAN+rVV10's polar displacements are 21% off those measured in bulk crystals."], "members": [{"member": "GeTe", "note": "In r²SCAN another form lies lower. In r²SCAN+rVV10, r²SCAN, PBEsol and LDA its energies are single points with 20×20 k-points, which is finer than in most cases. Its own record lists a doubt.", "r²SCAN+rVV10": 0.343, "r²SCAN": 0.393, "PBEsol": 0.183}, {"member": "Ge₂STe (Ge and S above, Ge and Te below)", "note": "In r²SCAN+rVV10, r²SCAN, PBEsol and LDA another form lies lower. In PBEsol and LDA its energies are single points with 20×20 k-points, which is finer than in most cases. Its own record lists a doubt.", "r²SCAN+rVV10": 0.535, "r²SCAN": 0.628, "PBEsol": 0.353}], "agreement": {"margin": 0.01, "all methods": {"on_each_member's_sign": {"agree": 2, "disagree": 0}, "on_each_pair's_order": {"agree": 1, "disagree": 0}}, "r²SCAN against r²SCAN+rVV10": {"on_each_member's_sign": {"agree": 2, "disagree": 0}, "on_each_pair's_order": {"agree": 1, "disagree": 0}, "mean_difference": 0.0715, "mean_absolute_difference_as_percent_of_the_mean_size": 16.3, "mean_absolute_difference_in_changes_between_members_as_percent_of_their_mean_size": 22.4}, "PBEsol against r²SCAN+rVV10": {"on_each_member's_sign": {"agree": 2, "disagree": 0}, "on_each_pair's_order": {"agree": 1, "disagree": 0}, "mean_difference": -0.171, "mean_absolute_difference_as_percent_of_the_mean_size": 39.0, "mean_absolute_difference_in_changes_between_members_as_percent_of_their_mean_size": 11.5}}}, {"quantity": "the gap, in eV", "methods_and_checks": ["Plane-wave PAW DFT in VASP, for free-standing layers with static nuclei, each in its method's own structure. Any values in HSE06 or the RPA are instead single points on the r²SCAN+rVV10 structures. Each layer's type of structure is assumed, and it may never have been made in that form. The layer has two puckered planes, in a rectangular cell of 4 atoms. Its polar shift is the metals' along x (armchair), against the chalcogens that they face across the layer. The barrier is the top of the path over the polar form, with that form's lattice held. A free lattice could instead turn its polar axis by way of the form with the shift along the diagonal, which lies far lower. Polarisations, energies and gaps weren't checked against measurements. r²SCAN+rVV10's polar displacements are 21% off those measured in bulk crystals."], "members": [{"member": "GeTe", "note": "In r²SCAN another form lies lower. In r²SCAN+rVV10, r²SCAN, PBEsol and LDA its energies are single points with 20×20 k-points, which is finer than in most cases. Its own record lists a doubt.", "r²SCAN+rVV10": 0.93, "r²SCAN": 1.036, "PBEsol": 0.634, "PBEsol with spin–orbit coupling": 0.582, "HSE06": 1.182}, {"member": "Ge₂STe (Ge and S above, Ge and Te below)", "note": "In r²SCAN+rVV10, r²SCAN, PBEsol and LDA another form lies lower. In PBEsol and LDA its energies are single points with 20×20 k-points, which is finer than in most cases. Its own record lists a doubt.", "r²SCAN+rVV10": 1.158, "r²SCAN": 1.396, "PBEsol": 0.72, "PBEsol with spin–orbit coupling": 0.669, "HSE06": 1.401}], "agreement": {"margin": 0.02, "all methods": {"on_each_member's_sign": {"agree": 2, "disagree": 0}, "on_each_pair's_order": {"agree": 1, "disagree": 0}}, "r²SCAN against r²SCAN+rVV10": {"on_each_member's_sign": {"agree": 2, "disagree": 0}, "on_each_pair's_order": {"agree": 1, "disagree": 0}, "mean_difference": 0.172, "mean_absolute_difference_as_percent_of_the_mean_size": 16.5, "mean_absolute_difference_in_changes_between_members_as_percent_of_their_mean_size": 57.9}, "PBEsol against r²SCAN+rVV10": {"on_each_member's_sign": {"agree": 2, "disagree": 0}, "on_each_pair's_order": {"agree": 1, "disagree": 0}, "mean_difference": -0.367, "mean_absolute_difference_as_percent_of_the_mean_size": 35.2, "mean_absolute_difference_in_changes_between_members_as_percent_of_their_mean_size": 62.3}, "PBEsol with spin–orbit coupling against r²SCAN+rVV10": {"on_each_member's_sign": {"agree": 2, "disagree": 0}, "on_each_pair's_order": {"agree": 1, "disagree": 0}, "mean_difference": -0.418, "mean_absolute_difference_as_percent_of_the_mean_size": 40.1, "mean_absolute_difference_in_changes_between_members_as_percent_of_their_mean_size": 61.8}, "HSE06 against r²SCAN+rVV10": {"on_each_member's_sign": {"agree": 2, "disagree": 0}, "on_each_pair's_order": {"agree": 1, "disagree": 0}, "mean_difference": 0.247, "mean_absolute_difference_as_percent_of_the_mean_size": 23.7, "mean_absolute_difference_in_changes_between_members_as_percent_of_their_mean_size": 3.9}}}]}